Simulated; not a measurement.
{"formula": "YSc2", "space_group": "C2/m", "property": "surface energy and work function", "of": {"face": "(1 0 0)", "termination": "Y, with Sc at 0.62 Å beneath it as cut"}, "method": {"name": "r²SCAN on a slab", "program": "dft", "known_error": "In our r²SCAN tests on four faces of Fe and Ni, work functions were 0.25 to 1.0 eV too low, and Fe's mean surface energy matched measurement; other magnets' are untested."}, "notes": ["The slab was started in the crystal's magnetic order, and no other was tried at the face.", "The surface stress is rough: in our test on one face of a metal, it went from 0.8 to 1.9 N/m with the mesh and the thickness.", "The cut breaks 21.6 Y–Sc (3.41 to 3.47 Å), 7.2 Sc–Sc (3.48 Å) and 7.2 Y–Y (3.57 Å) bonds per nm², for the two new faces together.", "The slab is bare and stoichiometric. A learned potential (PET-OMat) chose its cut and starting positions, from which r²SCAN relaxed it. A reconstruction may have been missed, and no other thickness was tried.", "The remaining notes are on the crystal's structure and ground state.", "r²SCAN can give a metal moments that are too large, or that the real one lacks, and can choose the wrong order."], "structure": {"cell": {"a": 12.384, "b": 3.439, "c": 8.072, "beta": 104.71}, "sites": [["Y", "4i", 0.1854, 0, 0.143], ["Sc", "4i", 0.1338, 0, 0.5276], ["Sc", "4i", 0.4688, 0, 0.2076]], "relaxed_in": "r²SCAN", "starting_structure": "a calculated one from the Alexandria database", "slab": {"atoms": 12, "thickness_A": 12.0, "surface_cell": {"a": 3.44, "b": 8.07, "gamma": 90.0}}}, "values": {"surface_energy_J_per_m2": 1.2, "work_function_eV": 2.95, "tensile_surface_stress_averaged_over_directions_N_per_m": 1.2, "outer_atoms_move_out_from_slab_middle_A": {"Y": -0.02}}, "ground_state": {"method": "r²SCAN", "program": "dft", "energy_above_hull_meV_per_atom": 38, "magnetic_order": "antiferromagnetic"}, "run_times": {"this_property": ["The learned potential PET-OMat, first guess at the structure, which DFT may not use (12 atoms): 9 s on 4 vCPUs (AMD EPYC).", "The learned potential PET-OMat, screening and relaxations of candidate slabs, 3 runs (at most 96 atoms): from 21 s (1 face) to 4.0 min (14 faces) on 16 vCPUs (AMD EPYC), summing to 4.9 min.", "r²SCAN relaxation in a fixed cell, 4 runs (spin-polarised, cell with vacuum): from 73 s (12 atoms, 55 k-points, 5 steps) to 4.2 min (24 atoms, 33 k-points, 7 steps) on 16 vCPUs, summing to 9.2 min.", "r²SCAN single point, 7 runs (spin-polarised): from 35 s (12 atoms, 672 k-points) to 6.7 min (24 atoms, 64 k-points, cell with vacuum) on 16 vCPUs, summing to 19 min.", "Together these used 9.0 vCPU-hours.", "These runs were for 4 cuts of its faces together."]}}